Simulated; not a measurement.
{"subject": "A step of wet etching: the In–O bond of In(OH)₂(H₂O)–OZn(OH)(H₂O)₂, attacked in water by HF, with 3 further water molecules", "context": "The cluster is a free molecule that stands for one site of an oxide of In, Ga, Zn or Sn, such as IGZO or ITO, with no lattice to hold it. A metal starts with at most four neighbours here, fewer than it has in many solids, and so may react far more easily than its film. Its levels include its uptake of water, which is taken to be fast, so they aren't like for like with a nonmetal's. It can take up only the case's own few waters, which it shares with any second metal, so it may still have too few. The etchant is met in dilute HF. Clusters and etchants are crossed systematically, so this needn't be a workable etch, and one step's rate isn't a film's etch rate.", "cluster_smiles": "[OH][Zn](<-[OH2])(<-[OH2])[O:2][In:1]([OH])([OH])<-[OH2]", "etchant_smiles": "[FH:3]", "numbered_atoms": "1 is the centre, 2 leaves it, and 3 or an atom like it attacks. Protons on N, O, S and halogens are free to move, so the names are of the starting forms.", "total_charge": 0, "method": {"search": "A learned potential (OrbMol-v2), with a correction for the solvent that we fitted to DFT, searched at random for the complexes, intermediates and saddles, with protons passing directly or by way of the other molecules. It kept only paths on which the named etchant breaks the named bond, though a water may bind the centre too, and which leave the cluster's other bonds whole. So an attack by another of the molecules, on another bond or on a capping group may be faster. It also left out structures with a further bridge to a metal, which can be much lower. Most of that search ran on a quicker network that we taught to copy the potential, which then refined the lowest. A second search tried more of the waters on each metal, and other ways of sharing them and their protons, at the minima and saddles of the likelier paths, and a third did so again at those that then seemed to decide the barrier. DFT converged those that seemed clearly lower, and ωB97M-V chose among them. B3LYP-D4 binds each of a metal's ligands about 10 kJ/mol more weakly than ωB97M-V. That, and its liking for H₃O⁺, were then allowed for in choosing those forms, the paths and the side wells. All structures are closed shells, so no path by way of radicals, or of the solid's own electrons and holes, was searched.", "structures_and_vibrations": "B3LYP-D4 in PySCF, in a C-PCM continuum of water with SMD's radii (but at least 2 Å for metals), then converged the lowest candidates, followed each saddle downhill to both its ends by relaxations in short steps, and gave the vibrations, by differences of its forces. Its basis is def2-SVP on H to F, and def2-TZVP on heavier atoms without the main groups' f functions, with diffuse functions on N, chalcogens and halogens. Every structure, vibration and energy here is from DFT or beyond. ", "energies": "Final energies are single points by PySCF, in the def2-TZVPD basis with density fitting, in SMD's continuum of water at 25 °C, with SMD18's radii for Br and I and at least 2 Å for each metal. Elements past Kr have def2's scalar-relativistic core potentials, and there is no other relativity, no spin–orbit coupling and no counterpoise correction. The second continuum is C-PCM, with 1.2 times the van der Waals radii (1.32 Å for H, and at least 2.4 Å for metals) and no surface tensions. The values in a vacuum are on the same structures. There most ions with two or more negative charges don't bind their last electrons, which only the basis holds in. CCSD(T) is a composite estimate of its basis limit in a vacuum, with ωB97M-V's solvation energy added: Hartree–Fock in quadruple zeta, MP2's correlation extrapolated from triple and quadruple zeta (both by PySCF), and Psi4's DLPNO-CCSD(T) less its local MP2 in triple zeta, with its normal cut-offs, but for a tight one on pairs and looser ones on triples. The bases are jun-cc-pV(n+d)Z for H, B to F and Al to Cl, cc-pwCVnZ for the d block, and aug-cc-pwCVnZ less its highest diffuse shell for the heavier p block, with core potentials from Cu on. The d block's outer cores and the heavier p block's d shells are correlated, and other cores are frozen. On 14 small reactions of ours, the local approximation was 0.014 eV (0.6% of their mean size) from canonical CCSD(T) on average, and at most 0.04 eV (3%), and bound every complex a little too weakly.", "charges_and_bond_orders": "Charges, Wiberg's bond orders (both in intrinsic atomic orbitals) and frontier levels are ωB97M-V's in SMD. Atoms are numbered by their lines in that point's own structure, and angles are in degrees.", "free_energies": "A free energy adds to each method's energy the zero-point and thermal terms of a rigid rotor and harmonic oscillator, with Grimme's free-rotor entropy for soft modes, at 1 mol/L. Each state is the lowest arrangement that was found for it, with no symmetry number or entropy of conformers, so values are for one bond. Changes of conformer and of hydrogen bonds, the moves of protons away from an intermediate's centre or within the reactants' and products' complexes, and a metal's uptake of water are all taken to be fast.", "barriers_and_rates": "The barrier is the largest rise in free energy along the path, from the separate reactants, their complex, or any intermediate that is reached before that rise's top. B3LYP-D4, with estimated thermal terms, judges which minima off the path are so reached. But where such a minimum seemed deep enough to raise the barrier, and its way in lay within about 30 kJ/mol of that top, ωB97M-V at 25 °C settles it for all methods. Every method's barrier is along the path that is lowest by ωB97M-V, which needn't be its own lowest. Rates are Eyring's, with no tunnelling or recrossing. The continuum is that of pure water at 25 °C at every temperature, which is a rough stand-in for a hot or concentrated bath, and its own entropy is counted in the energy. Bringing molecules together costs a gas's entropy here, so a barrier from the separate reactants probably grows too fast with temperature, by roughly 15 kJ/mol in 100 K, and these rates give no reliable activation energy."}, "known_errors": "These calculations missed their check against measurements, in every method. On 31 measured rates of molecules in water, ωB97M-V's barriers are 13 kJ/mol (17%) off on average, which is over a hundredfold in rate. It orders 49 of 53 clearly different pairs of molecules' rates rightly, but its differences are about as far off as the measured ones are large. Against 19 etch rates of Si, Ge and their compounds, each taken as one site's barrier, it's 27 kJ/mol (30%) off, and orders only 16 of 21 clear pairs rightly, so it doesn't predict selectivities. Its 22 activation energies are 30 kJ/mol (51%) too low on average. No molecule tested an oxidation, fluoride's attack on Si, or any bond of Si or Ge but Si–O, and nothing tested HfO₂, ZrO₂, a low-k film or any III–V compound but AlN. For metals, ωB97M-V's barriers are 15 kJ/mol (29%) too low on average for eight exchanges on dissolved Al and Ga. Against nine etch rates of metals' oxides they are 44 (54%) too low, and order only 8 of 14 clear pairs rightly. In our own tests, three new searches in place of the one, with an earlier and less thorough way of following them up, moved 102 barriers by 4 kJ/mol (6%) on average, 13 of them by over 10, and by at most 26. Converging and vibrating the structures again in a triple-zeta basis on every atom moved 21 smaller cases' barriers by 1.2 kJ/mol (1.4%) on average, and by at most 4. The forces leave out the grid's response. Adding it, on a finer grid, moved 34 structures' free energies by 0.3 kJ/mol on average (0.4% of a typical barrier), and by at most 3.", "separate_reactants": {"about": "The zero of every level is the cluster alone at 1 mol/L, and the etchant together with its waters at 1 mol/L, each in the continuum. The cluster's form has OH(In) and OH(In)(Zn) in place of the named form's O(In)(Zn) and OH₂(In), since none was found that is clearly lower by ωB97M-V. Its metal has taken up no more water there, so the other levels include any that it then binds.", "cluster": {"centre": "In6", "centre's_charge": 1.64, "centre's_neighbours": [{"atoms": "In6–O5", "group": "OH(Zn), which leaves", "length_ang": 2.133, "bond_order": 0.43, "charge": -1.03, "hydrogen_bonds_accepted": 0}, {"atoms": "In6–O7", "group": "OH", "length_ang": 2.042, "bond_order": 0.64, "charge": -0.98, "hydrogen_bonds_accepted": 0, "angle_from_the_leaving_atom": 115}, {"atoms": "In6–O8", "group": "OH", "length_ang": 2.083, "bond_order": 0.52, "charge": -0.94, "hydrogen_bonds_accepted": 1, "angle_from_the_leaving_atom": 101}, {"atoms": "In6–O9", "group": "OH", "length_ang": 2.084, "bond_order": 0.51, "charge": -0.94, "hydrogen_bonds_accepted": 1, "angle_from_the_leaving_atom": 93}], "highest_filled_eV": -10.295, "lowest_empty_eV": 0.027}, "etchant_with_its_waters": {"molecules": "HF + 3 H₂O", "highest_filled_eV": -11.694}}, "mechanism": "binding first: the metal takes a new group, beside its waters or in place of one, and the bond breaks afterwards", "lowest_path_found": [{"point": "the reactants' complex", "molecules": "InZnH₁₆O₁₀⁺ + F⁻", "free_energy_at_25_C_kJ_per_mol": {"ωB97M-V": -42.1, "PBE0-D3(BJ)": -24.4, "r²SCAN-D4": -47.0, "LC-ωPBE-D3(BJ)": -29.5, "ωB97M-V in C-PCM": -54.3}, "energy_without_thermal_terms_by_ωB97M-V_kJ_per_mol": -111.5, "centre": "In6", "centre's_charge": 1.56, "centre's_neighbours": [{"atoms": "In6–O5", "group": "OH(Zn), which leaves", "length_ang": 2.128, "bond_order": 0.43, "charge": -1.02, "hydrogen_bonds_accepted": 0}, {"atoms": "In6–O7", "group": "OH", "length_ang": 2.109, "bond_order": 0.48, "charge": -0.96, "hydrogen_bonds_accepted": 1, "angle_from_the_leaving_atom": 113}, {"atoms": "In6–O8", "group": "OH", "length_ang": 2.069, "bond_order": 0.59, "charge": -1.0, "hydrogen_bonds_accepted": 0, "angle_from_the_leaving_atom": 122}, {"atoms": "In6–O9", "group": "OH₂", "length_ang": 2.333, "bond_order": 0.25, "charge": -0.76, "hydrogen_bonds_accepted": 0, "angle_from_the_leaving_atom": 82}, {"atoms": "In6–O13", "group": "OH", "length_ang": 2.152, "bond_order": 0.43, "charge": -0.96, "hydrogen_bonds_accepted": 1, "angle_from_the_leaving_atom": 85}], "imaginary_modes_counted_as_real_per_cm": ["68i"]}, {"point": "saddle 1", "what": "Between the two ends of its descents, In6–F10 forms.", "unstable_mode_per_cm": "87i", "that_mode_mostly_changes": ["In6–F10"], "free_energy_at_25_C_kJ_per_mol": {"ωB97M-V": -21.3, "PBE0-D3(BJ)": -5.5, "r²SCAN-D4": -29.9, "LC-ωPBE-D3(BJ)": -9.5, "ωB97M-V in C-PCM": -30.7}, "energy_without_thermal_terms_by_ωB97M-V_kJ_per_mol": -93.7, "centre": "In6", "centre's_charge": 1.53, "centre's_neighbours": [{"atoms": "In6–O5", "group": "OH(Zn), which leaves", "length_ang": 2.178, "bond_order": 0.39, "charge": -1.03, "hydrogen_bonds_accepted": 0}, {"atoms": "In6–O7", "group": "OH₂", "length_ang": 2.361, "bond_order": 0.22, "charge": -0.75, "hydrogen_bonds_accepted": 0, "angle_from_the_leaving_atom": 153}, {"atoms": "In6–O8", "group": "OH", "length_ang": 2.109, "bond_order": 0.49, "charge": -0.96, "hydrogen_bonds_accepted": 1, "angle_from_the_leaving_atom": 88}, {"atoms": "In6–O9", "group": "OH", "length_ang": 2.121, "bond_order": 0.47, "charge": -0.93, "hydrogen_bonds_accepted": 1, "angle_from_the_leaving_atom": 89}, {"atoms": "In6–F10", "group": "F", "length_ang": 2.681, "bond_order": 0.12, "charge": -0.67, "hydrogen_bonds_accepted": 3, "angle_from_the_leaving_atom": 93}, {"atoms": "In6–O12", "group": "OH", "length_ang": 2.097, "bond_order": 0.54, "charge": -1.03, "hydrogen_bonds_accepted": 0, "angle_from_the_leaving_atom": 107}]}, {"point": "intermediate 1", "what": "an intermediate with the bond whole, and a new group other than water on the metal", "molecules": "InZnH₁₂O₈F + 2 H₂O", "free_energy_at_25_C_kJ_per_mol": {"ωB97M-V": -45.2, "PBE0-D3(BJ)": -35.6, "r²SCAN-D4": -54.8, "LC-ωPBE-D3(BJ)": -40.8, "ωB97M-V in C-PCM": -56.0}, "energy_without_thermal_terms_by_ωB97M-V_kJ_per_mol": -114.0, "centre": "In6", "centre's_charge": 1.6, "centre's_neighbours": [{"atoms": "In6–O5", "group": "OH(Zn), which leaves", "length_ang": 2.171, "bond_order": 0.38, "charge": -0.98, "hydrogen_bonds_accepted": 1}, {"atoms": "In6–O7", "group": "OH", "length_ang": 2.115, "bond_order": 0.47, "charge": -0.94, "hydrogen_bonds_accepted": 1, "angle_from_the_leaving_atom": 88}, {"atoms": "In6–O8", "group": "OH₂", "length_ang": 2.259, "bond_order": 0.29, "charge": -0.74, "hydrogen_bonds_accepted": 0, "angle_from_the_leaving_atom": 84}, {"atoms": "In6–O9", "group": "OH₂", "length_ang": 2.284, "bond_order": 0.27, "charge": -0.73, "hydrogen_bonds_accepted": 0, "angle_from_the_leaving_atom": 86}, {"atoms": "In6–F10", "group": "F", "length_ang": 2.068, "bond_order": 0.44, "charge": -0.72, "hydrogen_bonds_accepted": 0, "angle_from_the_leaving_atom": 170}, {"atoms": "In6–O12", "group": "OH₂", "length_ang": 2.262, "bond_order": 0.29, "charge": -0.76, "hydrogen_bonds_accepted": 0, "angle_from_the_leaving_atom": 95}], "imaginary_modes_counted_as_real_per_cm": ["15i"]}, {"point": "saddle 2", "what": "Between the two ends of its descents, In6–O5 breaks.", "unstable_mode_per_cm": "93i", "that_mode_mostly_changes": ["O5–In6"], "free_energy_at_25_C_kJ_per_mol": {"ωB97M-V": -10.5, "PBE0-D3(BJ)": -0.4, "r²SCAN-D4": -22.7, "LC-ωPBE-D3(BJ)": -3.0, "ωB97M-V in C-PCM": -29.2}, "energy_without_thermal_terms_by_ωB97M-V_kJ_per_mol": -78.1, "centre": "In6", "centre's_charge": 1.57, "centre's_neighbours": [{"atoms": "In6–O5", "group": "OH(Zn), which leaves", "length_ang": 2.984, "bond_order": 0.09, "charge": -1.05, "hydrogen_bonds_accepted": 1}, {"atoms": "In6–O7", "group": "OH", "length_ang": 2.117, "bond_order": 0.47, "charge": -0.94, "hydrogen_bonds_accepted": 1, "angle_from_the_leaving_atom": 83}, {"atoms": "In6–O8", "group": "OH", "length_ang": 2.102, "bond_order": 0.49, "charge": -0.94, "hydrogen_bonds_accepted": 1, "angle_from_the_leaving_atom": 77}, {"atoms": "In6–O9", "group": "OH₂", "length_ang": 2.31, "bond_order": 0.25, "charge": -0.77, "hydrogen_bonds_accepted": 0, "angle_from_the_leaving_atom": 55}, {"atoms": "In6–F10", "group": "F", "length_ang": 2.073, "bond_order": 0.44, "charge": -0.73, "hydrogen_bonds_accepted": 0, "angle_from_the_leaving_atom": 154}, {"atoms": "In6–O12", "group": "OH", "length_ang": 2.134, "bond_order": 0.45, "charge": -0.93, "hydrogen_bonds_accepted": 1, "angle_from_the_leaving_atom": 99}]}, {"point": "the products' complex", "molecules": "InH₇O₅F⁻ + ZnH₇O₄⁺ + H₂O", "free_energy_at_25_C_kJ_per_mol": {"ωB97M-V": -28.3, "PBE0-D3(BJ)": -21.3, "r²SCAN-D4": -39.1, "LC-ωPBE-D3(BJ)": -25.7, "ωB97M-V in C-PCM": -44.6}, "energy_without_thermal_terms_by_ωB97M-V_kJ_per_mol": -84.7, "centre": "In6", "centre's_charge": 1.58, "centre's_neighbours": [{"atoms": "In6–O5", "group": "OH₂(Zn), which leaves", "length_ang": 3.903, "bond_order": 0, "charge": -0.88, "hydrogen_bonds_accepted": 0}, {"atoms": "In6–O4", "group": "OH₂", "length_ang": 2.36, "bond_order": 0.23, "charge": -0.72, "hydrogen_bonds_accepted": 0}, {"atoms": "In6–O7", "group": "OH", "length_ang": 2.147, "bond_order": 0.4, "charge": -0.88, "hydrogen_bonds_accepted": 2}, {"atoms": "In6–O9", "group": "OH", "length_ang": 2.131, "bond_order": 0.45, "charge": -0.92, "hydrogen_bonds_accepted": 1}, {"atoms": "In6–F10", "group": "F", "length_ang": 2.089, "bond_order": 0.42, "charge": -0.74, "hydrogen_bonds_accepted": 0}, {"atoms": "In6–O12", "group": "OH", "length_ang": 2.131, "bond_order": 0.44, "charge": -0.92, "hydrogen_bonds_accepted": 1}, {"atoms": "In6–O13", "group": "OH₂", "length_ang": 2.324, "bond_order": 0.25, "charge": -0.74, "hydrogen_bonds_accepted": 0}]}], "barrier": {"at_25_C_kJ_per_mol": {"ωB97M-V": 34.7, "PBE0-D3(BJ)": 35.2, "r²SCAN-D4": 32.1, "LC-ωPBE-D3(BJ)": 37.8, "ωB97M-V in C-PCM": 26.8}, "range_over_the_methods_kJ_per_mol": 11.0, "that_range_as_percent_of_ωB97M-V's_barrier": 32, "by_ωB97M-V_it_runs": "from intermediate 1 to saddle 2", "its_parts_by_ωB97M-V_kJ_per_mol": {"energy_in_a_vacuum": 70.3, "the_continuum": -34.4, "zero_point_energy": -4.0, "thermal_enthalpy": -1.7, "minus_T_times_entropy": 4.5}, "the_same_rise_by_the_structures'_B3LYP-D4_kJ_per_mol": 39.1}, "rates": [{"celsius": 25, "barrier_by_ωB97M-V_kJ_per_mol": 34.7, "log10_of_the_rate_per_second_with_1_mol_per_L_of_etchant": {"ωB97M-V": 6.7, "PBE0-D3(BJ)": 6.6, "r²SCAN-D4": 7.2, "LC-ωPBE-D3(BJ)": 6.2, "ωB97M-V in C-PCM": 8.1}}, {"celsius": 80, "barrier_by_ωB97M-V_kJ_per_mol": 35.2, "log10_of_the_rate_per_second_with_1_mol_per_L_of_etchant": {"ωB97M-V": 7.7, "PBE0-D3(BJ)": 7.6, "r²SCAN-D4": 8.0, "LC-ωPBE-D3(BJ)": 7.2, "ωB97M-V in C-PCM": 8.8}}], "another_path": {"mechanism": "binding first: the metal takes a new group, beside its waters or in place of one, and the bond breaks afterwards", "points": ["the reactants' complex", "saddle 1", "intermediate 1", {"point": "saddle 3", "what": "Between the two ends of its descents, H22 moves from O9 to O11 and H24 moves from O11 to O5.", "unstable_mode_per_cm": "948i", "that_mode_mostly_changes": ["O5–H24", "O11–H24", "O9–H22", "O11–H22"], "free_energy_at_25_C_kJ_per_mol": {"ωB97M-V": -4.9, "PBE0-D3(BJ)": -5.3, "r²SCAN-D4": -28.7, "LC-ωPBE-D3(BJ)": -6.5, "ωB97M-V in C-PCM": -11.6}, "energy_without_thermal_terms_by_ωB97M-V_kJ_per_mol": -64.7, "centre": "In6", "centre's_charge": 1.59, "centre's_neighbours": [{"atoms": "In6–O5", "group": "OH(Zn), which leaves", "length_ang": 2.32, "bond_order": 0.26, "charge": -0.88, "hydrogen_bonds_accepted": 1}, {"atoms": "In6–O7", "group": "OH", "length_ang": 2.116, "bond_order": 0.46, "charge": -0.93, "hydrogen_bonds_accepted": 1, "angle_from_the_leaving_atom": 89}, {"atoms": "In6–O8", "group": "OH₂", "length_ang": 2.272, "bond_order": 0.28, "charge": -0.74, "hydrogen_bonds_accepted": 0, "angle_from_the_leaving_atom": 81}, {"atoms": "In6–O9", "group": "OH", "length_ang": 2.16, "bond_order": 0.42, "charge": -0.89, "hydrogen_bonds_accepted": 1, "angle_from_the_leaving_atom": 87}, {"atoms": "In6–F10", "group": "F", "length_ang": 2.076, "bond_order": 0.43, "charge": -0.73, "hydrogen_bonds_accepted": 0, "angle_from_the_leaving_atom": 169}, {"atoms": "In6–O12", "group": "OH₂", "length_ang": 2.251, "bond_order": 0.3, "charge": -0.76, "hydrogen_bonds_accepted": 0, "angle_from_the_leaving_atom": 89}], "other_changing_bonds": [{"atoms": "O5–H24", "length_ang": 1.238, "bond_order": 0.39}, {"atoms": "O9–H22", "length_ang": 1.344, "bond_order": 0.31}, {"atoms": "O11–H22", "length_ang": 1.112, "bond_order": 0.53}, {"atoms": "O11–H24", "length_ang": 1.188, "bond_order": 0.45}]}, {"point": "intermediate 2", "what": "an intermediate with the bond whole, and a new group other than water on the metal", "molecules": "InZnH₁₂O₈F + 2 H₂O", "free_energy_at_25_C_kJ_per_mol": {"ωB97M-V": -17.1, "PBE0-D3(BJ)": -11.8, "r²SCAN-D4": -30.7, "LC-ωPBE-D3(BJ)": -12.9, "ωB97M-V in C-PCM": -22.5}, "energy_without_thermal_terms_by_ωB97M-V_kJ_per_mol": -79.5, "centre": "In6", "centre's_charge": 1.57, "centre's_neighbours": [{"atoms": "In6–O5", "group": "OH₂(Zn), which leaves", "length_ang": 2.431, "bond_order": 0.2, "charge": -0.8, "hydrogen_bonds_accepted": 0}, {"atoms": "In6–O7", "group": "OH", "length_ang": 2.121, "bond_order": 0.46, "charge": -0.92, "hydrogen_bonds_accepted": 1, "angle_from_the_leaving_atom": 90}, {"atoms": "In6–O9", "group": "OH", "length_ang": 2.14, "bond_order": 0.43, "charge": -0.92, "hydrogen_bonds_accepted": 1, "angle_from_the_leaving_atom": 87}, {"atoms": "In6–F10", "group": "F", "length_ang": 2.141, "bond_order": 0.36, "charge": -0.69, "hydrogen_bonds_accepted": 1, "angle_from_the_leaving_atom": 89}, {"atoms": "In6–O12", "group": "OH", "length_ang": 2.11, "bond_order": 0.49, "charge": -0.95, "hydrogen_bonds_accepted": 1, "angle_from_the_leaving_atom": 89}, {"atoms": "In6–O13", "group": "OH₂", "length_ang": 2.32, "bond_order": 0.25, "charge": -0.71, "hydrogen_bonds_accepted": 0, "angle_from_the_leaving_atom": 178}]}, {"point": "saddle 4", "what": "Between the two ends of its descents, In6–O5 breaks.", "unstable_mode_per_cm": "93i", "that_mode_mostly_changes": ["O5–In6"], "free_energy_at_25_C_kJ_per_mol": {"ωB97M-V": -3.0, "PBE0-D3(BJ)": -6.2, "r²SCAN-D4": -10.1, "LC-ωPBE-D3(BJ)": -4.1, "ωB97M-V in C-PCM": -10.4}, "energy_without_thermal_terms_by_ωB97M-V_kJ_per_mol": -70.8, "centre": "In6", "centre's_charge": 1.65, "centre's_neighbours": [{"atoms": "In6–O5", "group": "OH₂(Zn), which leaves", "length_ang": 3.24, "bond_order": 0.05, "charge": -0.85, "hydrogen_bonds_accepted": 0}, {"atoms": "In6–O7", "group": "OH", "length_ang": 2.078, "bond_order": 0.5, "charge": -0.88, "hydrogen_bonds_accepted": 2, "angle_from_the_leaving_atom": 71}, {"atoms": "In6–O8", "group": "OH", "length_ang": 2.066, "bond_order": 0.55, "charge": -0.94, "hydrogen_bonds_accepted": 1, "angle_from_the_leaving_atom": 76}, {"atoms": "In6–O9", "group": "OH", "length_ang": 2.076, "bond_order": 0.52, "charge": -0.91, "hydrogen_bonds_accepted": 1, "angle_from_the_leaving_atom": 78}, {"atoms": "In6–F10", "group": "F", "length_ang": 2.056, "bond_order": 0.46, "charge": -0.72, "hydrogen_bonds_accepted": 0, "angle_from_the_leaving_atom": 175}]}, "the products' complex"], "barrier_at_25_C_kJ_per_mol": {"ωB97M-V": 42.2, "PBE0-D3(BJ)": 30.2, "r²SCAN-D4": 44.7, "LC-ωPBE-D3(BJ)": 36.7, "ωB97M-V in C-PCM": 45.6}}, "net_reaction": {"about": "That bond's reaction with the neutral reagent, between separate molecules in the continuum with no explicit water, each at 1 mol/L but for water, which is pure. The form of [OH][Zn](<-[OH2])(<-[OH2])[O][In]([OH])([OH])<-[OH2] that is used has OH(In) and OH(In)(Zn) in place of the named form's O(In)(Zn) and OH₂(In), since none was found that is clearly lower by ωB97M-V. Against eight measured equilibria, ωB97M-V's net reactions are 28 kJ/mol (109%) too favourable for the four in which HF replaces a borate's OH, and 6 (47%) off on average for the rest. Against the NBS tables (Wagman et al., J. Phys. Chem. Ref. Data 11, Suppl. 2, 1982), ωB97M-V in SMD hydrates a lone HF 14 kJ/mol (43%) too weakly, and a water 4 kJ/mol (16%) too strongly, which by itself makes the side with HF too high.", "smiles": "F + [OH][Zn](<-[OH2])(<-[OH2])[O][In]([OH])([OH])<-[OH2] >> [OH][In]([OH])(<-[OH2])[F] + [OH][Zn]([OH])(<-[OH2])<-[OH2]", "free_energy_at_25_C_kJ_per_mol": {"ωB97M-V": 15.8, "PBE0-D3(BJ)": 24.1, "r²SCAN-D4": 21.6, "LC-ωPBE-D3(BJ)": 17.4, "CCSD(T)": 15.1, "ωB97M-V in C-PCM": 39.4}, "energy_without_thermal_terms_by_ωB97M-V_kJ_per_mol": 47.6}, "starts_in_the_search": 11014, "series": ["In(OH)₂(H₂O) bound to a metal through O, in which what changes is the group that leaves", "In(OH)₂(H₂O)–OZn(OH)(H₂O)₂ with each etchant"], "structures_ang": {"the separate cluster": ["O -0.963 1.696 3.061", "Zn -0.475 0.694 1.532", "O 1.407 -0.132 1.733", "O -1.546 -1.022 1.121", "O -0.326 1.356 -0.344", "In 0.447 -0.054 -1.745", "O 0.834 0.687 -3.608", "O 2.078 -0.802 -0.687", "O -1.106 -1.399 -1.400", "H -1.782 2.187 2.902", "H 1.758 -0.433 0.825", "H 1.451 -0.904 2.319", "H 0.118 2.216 -0.406", "H -2.498 -0.946 1.291", "H -0.008 0.839 -4.066", "H 2.913 -0.426 -1.006", "H -1.442 -1.255 0.132", "H -0.860 -2.301 -1.656"], "the reactants' complex": ["O -0.077 -2.231 -0.594", "Zn -1.208 -0.553 0.036", "O -2.373 1.109 0.779", "O -0.586 0.704 -1.590", "O 0.284 -0.042 1.345", "In 2.183 0.330 0.463", "O 2.061 0.696 -1.610", "O 3.831 0.863 1.595", "O 1.507 2.549 0.704", "F -0.850 2.915 -0.192", "O -2.854 -1.129 -1.261", "O -2.248 -1.814 1.488", "O 2.321 -1.810 0.278", "H -0.060 -2.327 -1.558", "H -3.252 1.169 0.373", "H -1.864 1.916 0.461", "H 0.410 0.645 -1.719", "H -0.708 1.616 -1.218", "H 2.433 -0.065 -2.082", "H 4.366 0.071 1.756", "H 2.096 3.179 0.260", "H 0.579 2.725 0.339", "H -0.003 0.710 1.883", "H -3.146 -2.048 -1.149", "H -2.632 -1.044 -2.203", "H -2.415 -1.350 2.324", "H -1.723 -2.592 1.734", "H 3.026 -2.058 -0.338", "H 0.901 -2.133 -0.303"], "saddle 1": ["O -3.494 -1.627 0.460", "Zn -1.670 -0.724 0.109", "O -0.781 -2.609 -0.318", "O -2.568 1.176 0.426", "O -0.262 -0.328 1.441", "In 1.748 0.072 0.702", "O 3.275 0.957 -0.866", "O 1.528 2.037 1.436", "O 1.607 -1.671 -0.498", "F 0.833 1.121 -1.588", "O -0.541 2.823 -0.057", "O 3.092 -0.645 2.144", "O -1.269 -0.220 -1.856", "H -3.460 -2.557 0.739", "H -0.817 -3.224 0.430", "H 0.202 -2.321 -0.400", "H 1.778 -1.455 -1.426", "H -1.846 1.860 0.267", "H 2.520 1.140 -1.481", "H 2.312 2.565 1.224", "H -0.527 0.407 2.014", "H -3.280 1.391 -0.197", "H -4.073 -1.177 1.098", "H -0.148 2.323 -0.810", "H 0.166 2.654 0.629", "H 3.815 0.275 -1.296", "H 3.355 -1.547 1.911", "H -1.094 -1.004 -2.399", "H -0.401 0.307 -1.839"], "intermediate 1": ["O 1.855 1.021 3.164", "Zn 0.477 0.821 1.856", "O -0.611 2.263 1.075", "O -0.848 -0.624 2.544", "O 0.917 -0.128 0.115", "In -0.746 -0.765 -1.126", "O -1.369 -2.018 0.459", "O 0.069 0.746 -2.595", "O 0.697 -2.292 -2.020", "F -2.108 -1.343 -2.571", "O 2.288 -2.445 0.139", "O -2.115 0.913 -0.471", "O 0.480 2.971 -1.237", "H 2.220 1.916 3.139", "H 0.110 2.781 -0.323", "H -0.966 2.918 1.692", "H -1.103 -1.239 1.759", "H -0.473 -1.195 3.232", "H -2.303 -2.256 0.366", "H -0.553 0.942 -3.314", "H 1.517 0.436 -0.397", "H 0.259 -3.111 -2.303", "H 1.335 -2.548 -1.297", "H 1.839 -1.573 0.310", "H 1.959 -3.042 0.827", "H -1.610 1.515 0.199", "H -2.886 0.567 0.005", "H 0.242 1.623 -2.124", "H 1.424 3.147 -1.104"], "saddle 2": ["O 0.478 2.342 -1.916", "Zn 0.877 0.288 1.268", "O -0.955 1.167 1.593", "O 0.127 -1.486 2.191", "O 1.321 -0.657 -0.378", "In -1.472 -1.043 -1.358", "O -1.662 -2.126 0.451", "O -0.603 0.134 -2.867", "O 0.269 -2.521 -1.714", "F -2.949 -2.001 -2.453", "O 2.198 0.510 2.863", "O -2.364 0.672 -0.457", "O 1.612 2.152 0.484", "H 2.505 1.415 3.035", "H 1.317 2.921 0.996", "H -1.562 1.001 0.764", "H -0.587 -1.797 1.525", "H 0.785 -2.197 2.226", "H -2.516 -1.903 0.852", "H 0.042 -0.386 -3.370", "H 1.054 2.694 -2.611", "H 0.147 -3.339 -1.207", "H 0.866 -1.907 -1.144", "H 0.094 1.486 -2.290", "H 1.878 0.172 3.716", "H -1.418 0.759 2.341", "H -2.330 1.425 -1.065", "H 1.642 -0.039 -1.050", "H 1.208 2.262 -0.426"], "the products' complex": ["O 2.523 2.823 3.130", "Zn 1.455 1.917 1.842", "O -0.325 2.713 1.321", "O -2.970 -0.827 -1.387", "O 2.325 1.838 0.022", "In -0.688 -0.227 -1.353", "O -0.701 -1.014 0.645", "O 0.918 0.011 2.304", "O 1.437 -0.069 -1.338", "F -0.900 0.200 -3.387", "O 0.063 -3.526 0.265", "O -1.343 1.701 -0.726", "O -0.575 -2.426 -2.097", "H 2.238 2.598 4.027", "H 0.106 -2.547 -2.777", "H -0.996 2.677 2.020", "H -3.188 -1.456 -2.094", "H -3.540 -0.057 -1.546", "H -1.592 -0.965 1.023", "H 1.665 -0.601 2.387", "H 1.974 1.039 -0.570", "H -0.589 -4.148 0.622", "H 1.771 -0.005 -2.245", "H 3.290 1.756 0.060", "H -0.246 -2.617 0.554", "H -1.309 2.335 -1.459", "H -0.760 2.290 0.458", "H 0.261 -0.414 1.624", "H -0.304 -2.998 -1.327"], "saddle 3": ["O 1.737 0.912 3.301", "Zn 0.372 0.782 1.979", "O -0.597 2.216 1.064", "O -1.020 -0.588 2.611", "O 0.872 -0.158 0.200", "In -0.878 -0.925 -1.116", "O -1.657 -1.947 0.564", "O 0.040 0.538 -2.592", "O 0.432 -2.541 -1.696", "F -2.331 -1.327 -2.544", "O 2.140 -2.196 0.007", "O -2.122 0.816 -0.417", "O 0.537 2.780 -1.276", "H 2.231 1.739 3.201", "H 0.161 2.646 -0.356", "H -0.972 2.904 1.631", "H -1.289 -1.199 1.817", "H -0.708 -1.171 3.320", "H -1.283 -2.840 0.606", "H -0.562 0.741 -3.326", "H 1.375 0.498 -0.312", "H 1.435 -2.486 -0.803", "H 0.788 -2.414 -2.589", "H 1.590 -1.166 0.225", "H 1.998 -2.796 0.757", "H -2.428 1.359 -1.161", "H -1.583 1.447 0.196", "H 0.242 1.418 -2.142", "H 1.481 2.956 -1.151"], "intermediate 2": ["O 1.812 3.032 2.211", "Zn 0.525 1.798 1.582", "O -1.246 2.394 0.824", "O 1.099 1.461 -2.410", "O 1.011 0.516 0.023", "In -0.674 -1.137 -0.554", "O -0.952 -1.555 1.507", "O 0.055 0.311 2.858", "O -2.104 0.454 -0.499", "F 0.866 -2.624 -0.563", "O 2.893 -1.282 0.391", "O -0.294 -0.755 -2.594", "O -2.221 -2.777 -1.104", "H 1.827 3.825 1.655", "H -2.910 -2.899 -0.429", "H -1.643 1.604 0.243", "H 0.520 2.223 -2.561", "H 0.540 0.646 -2.623", "H -0.501 -2.383 1.732", "H -0.383 -0.488 2.339", "H 1.137 1.002 -0.854", "H 2.240 -1.925 0.003", "H -2.920 0.149 -0.076", "H 1.841 -0.030 0.181", "H 3.639 -1.260 -0.227", "H 0.290 -1.444 -2.945", "H -1.194 3.173 0.250", "H -0.554 0.560 3.571", "H -2.698 -2.587 -1.930"], "saddle 4": ["O 0.657 -2.577 -2.228", "Zn 0.059 -1.766 -0.609", "O -1.167 -2.431 0.830", "O 1.795 -1.393 0.415", "O -0.767 0.044 -0.821", "In -0.248 1.250 2.140", "O 1.582 1.060 1.174", "O -1.547 2.598 1.265", "O -1.073 -0.601 2.586", "F 0.251 2.064 3.960", "O -3.128 1.086 -0.207", "O 1.272 1.624 -1.490", "O 2.336 -0.571 -2.855", "H -0.067 -2.684 -2.862", "H -0.905 -3.273 1.236", "H -1.160 -1.719 1.581", "H 2.580 -1.485 -0.148", "H 1.795 -0.431 0.747", "H 2.299 1.402 1.730", "H 2.380 -0.442 -3.814", "H -1.691 0.385 -0.664", "H -1.930 -0.483 3.026", "H -1.936 3.164 1.950", "H -2.648 1.751 0.370", "H -3.527 1.602 -0.924", "H 1.537 1.509 -0.545", "H 1.712 0.888 -1.978", "H -0.165 0.764 -1.146", "H 1.705 -1.336 -2.717"]}, "run_times": ["search by a learned potential (OrbMol-v2) plus a model of solvation (29 atoms): 991 s on 32 vCPUs (AMD EPYC).", "convergence of saddles, with the descents to their ends, by B3LYP-D4 in C-PCM water, in PySCF, 9 runs (29 atoms): 450 to 1,507 s each on 16 vCPUs (AMD EPYC, Intel Xeon).", "relaxation of the lowest candidates by B3LYP-D4 in C-PCM water, in PySCF, 8 runs (29 atoms): 364 to 610 s each on 16 vCPUs (AMD EPYC, Intel Xeon).", "search by a learned potential (OrbMol-v2) plus a model of solvation, 8 runs (11 to 29 atoms): 84 to 1,980 s each on 16 vCPUs (AMD EPYC, Intel Xeon).", "vibrations by B3LYP-D4 in C-PCM water, in PySCF, 10 runs (29 atoms): 735 to 1,298 s each on 32 vCPUs (AMD EPYC, Intel Xeon).", "def2-TZVPD single points in PySCF, in four functionals in SMD water, and in ωB97M-V also in C-PCM and a vacuum, 17 runs (29 atoms): 711 to 1,112 s each on 8 vCPUs (AMD EPYC, Intel Xeon).", "relaxation of the lowest candidates by B3LYP-D4 in C-PCM water, in PySCF (18 atoms): 431 s on 8 vCPUs (AMD EPYC).", "vibrations by B3LYP-D4 in C-PCM water, in PySCF (18 atoms): 409 s on 16 vCPUs (AMD EPYC).", "relaxation of the lowest candidates by B3LYP-D4 in C-PCM water, in PySCF, 9 runs (2 to 11 atoms): 12 to 191 s each on 4 vCPUs (AMD EPYC, Intel Xeon).", "vibrations by B3LYP-D4 in C-PCM water, in PySCF, 5 runs (2 to 11 atoms): 7 to 200 s each on 4 vCPUs (AMD EPYC, Intel Xeon).", "def2-TZVPD single points in PySCF, in four functionals in SMD water, and in ωB97M-V also in C-PCM and a vacuum, 6 runs (2 to 18 atoms): 11 to 536 s each on 4 vCPUs (AMD EPYC, Intel Xeon).", "search by a learned potential (OrbMol-v2) plus a model of solvation, 2 runs (2 to 9 atoms): 11 to 129 s each on 4 vCPUs (AMD EPYC)."]}